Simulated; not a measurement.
{"step": "CH2C* → CHC* + H*", "covered_by": "C*, 15 in the cell, or 10.7 a nm²", "face": "Al₃Ti(110)", "about": "Part of a network of reactions for the thermal atomic layer deposition of Al3Ti on itself. The slab was cut from the crystal at rev-vdW-DF2's lattice (a = 3.833, c = 8.610 Å), and is 8.1 Å thick, with its lowest 57% of atoms held and Al outermost. In rev-vdW-DF2 it had the lowest surface energy of 23 endings of 9 low-index faces that aren't polar, each in its smallest cell, at chemical potentials midway between those of the film's equilibria with its two neighbouring solids. In rev-vdW-DF2's tests of this slab with Cl, CO and an adatom, a finer k-mesh than the energies' moved an energy of adsorption by up to 0.03 eV (1.9%), a wider cell (where the site was the same) by 0.007 eV (0.5%), and more held layers by 0.07 eV (4.5%), where the percentages are of those energies' mean size.", "method": "Plane-wave PAW DFT in our DFT code. rev-vdW-DF2 made the structures and vibrations, from starts that learned potentials proposed, and r²SCAN+rVV10, optB88-vdW and RPBE are single points on those structures. optB88-vdW is close kin to rev-vdW-DF2, so their agreement shows little. RPBE has no dispersion, so it binds large fragments too weakly, to the slab and to each other. A star marks what is adsorbed. Energies are electronic, with no zero-point energy unless they say so. PET-MAD ran with D3 dispersion. The slab is Al66Ti18, with its lowest 48 atoms held, in a cell of 1.40 nm² by 25 Å, with a dipole correction. Its k-mesh is 2×2 shifted for structures and 3×3 shifted for energies, which are extrapolated from a Gaussian smearing of 0.2 eV. Each energy had a search for lower electronic states. rev-vdW-DF2's also tested for a magnet, and the other methods have spin only where it found one. In a bond or a structure the slab's atoms are marked (s) and the layer's (l), and z is from the slab's highest atom under the layer alone. Atoms count as bonded within 1.22 times the sum of their covalent radii plus 0.1 Å, and hollows of different stacking aren't told apart. Wavenumbers are with the slab held still, so by the reduced mass the stretch of a bond to one of its atoms is too low, by up to about half where that atom is much the lighter. The layer is held still too, so the stretch of a heavy atom's bond to one of its light atoms can be several times too low. The layer's copies are spectators, and whatever the equation names is added to them. Every structure has that same count, which stay whole on the slab but are arranged anew, and its energy is taken against the layer alone, as its own search arranged it, which needn't be the lowest way. What is added can squeeze the spectators into the rest of a small cell, which can cost more than on a wide face at this coverage. Only a metal atom that is added, bare or in a complex, may bond to spectators, and not if one of its ligands is their like. Any other bond to one counts as another species, and so as another step. Whether such a layer would form, or last at a process's temperature, isn't tested here. Each reactant and product is at its lowest found, in a cell of its own with the whole layer.", "the_layer_alone_in_rev-vdW-DF2": {"copies_by_their_bonds": {"C to 4 Al and 1 Ti": 6, "C to 3 Al and 1 Ti": 4, "C to 4 Al and 2 Ti": 3, "C to 5 Al and 1 Ti": 2}, "copies_under_a_slab_atom": 9, "it_rebuilds_the_face": "It moves atoms of the slab by up to about 1.7 Å."}, "search": "The learned potential PET-MAD began 18 scans and 40 guesses with the bonds half made, tried tops in 64 further arrangements of the spectators, and refined the lowest. DFT tried 3 of its lowest paths, and a lower one may exist. Moves between sites, of the spectators too, are taken to be faster than the step.", "known_errors": ["Against 15 barriers of small molecules on Ru, Rh, Ir and NiAl, derived from measurements (three are those of functionals that match molecular beams, one of them RPBE), the mean absolute error was 0.41 eV (46% of the mean size) in rev-vdW-DF2, 0.50 (55%) in r²SCAN+rVV10, 0.35 (39%) in optB88-vdW and 0.16 (18%) in RPBE. On average rev-vdW-DF2 put the 7 from the gas 0.56 eV (77%) too low, the 5 splittings on the surface 0.29 eV (31%) too low and the 3 recombinations 0.28 eV (22%) too high. In rev-vdW-DF2, 29 differences between them of over 0.2 eV (0.87 on average) were 58% off, and 86% had the right sign. So rev-vdW-DF2 missed our pass mark (0.2 eV and 25%, with differences under 50% off and 85% right in sign). RPBE met it. Trends between faces are barely tested. No measured case had a halogen, a precursor or a large ligand, or was on Mo or a silicide.", "That check is of clean faces. Among spectators only two values were checked, water's binding among O on Ru and CO's barrier to burning among O on Rh (with 0.44 of a layer, against the measured 0.5), and the mean absolute error was 0.18 eV (20% of the mean size) in rev-vdW-DF2, 0.33 (37%) in r²SCAN+rVV10, 0.18 (21%) in optB88-vdW and 0.27 (30%) in RPBE. These are too few for a pass.", "A lower arrangement may exist. A fragment that is no step's reactant has seldom had such a start.", "Of 161 random states and tops on covered faces, a search twice as long from another seed found one lower by over 0.1 eV for 29 (18%), by 1.12 eV at most, and only a higher one for 25. It found one for 1 of the 2 that had none.", "In 14 random cases with no spin in the narrower cells, VASP's r²SCAN+rVV10 gave the saddles' heights over their two ends within 0.008 eV of this program's on average (1.0% of their mean size), and 0.04 eV at worst."], "outcome": "The top is a saddle that was converged on DFT's forces, with a negative curvature along its mode. DFT relaxations from its two sides gave the structures before and after it. Those could stop at 0.05 eV/Å, so either may be a shelf and no true minimum.", "top_above_the_reactants_eV": {"covered": {"rev-vdW-DF2": 0.62, "r²SCAN+rVV10": 0.68, "optB88-vdW": 0.63, "RPBE": 0.71, "range": "0.09 eV, 14% of their mean size (0.06 eV without RPBE)"}, "clean": {"rev-vdW-DF2": 1.21, "r²SCAN+rVV10": 1.26, "optB88-vdW": 1.23, "RPBE": 1.3}}, "top_above_the_products_eV": {"covered": {"rev-vdW-DF2": 0.85, "r²SCAN+rVV10": 1.0, "optB88-vdW": 0.96, "RPBE": 1.06, "range": "0.21 eV, 22% of their mean size (0.15 eV without RPBE)"}, "clean": {"rev-vdW-DF2": 0.72, "r²SCAN+rVV10": 0.76, "optB88-vdW": 0.71, "RPBE": 0.61}}, "reaction_energy_eV": {"covered": {"rev-vdW-DF2": -0.22, "r²SCAN+rVV10": -0.32, "optB88-vdW": -0.33, "RPBE": -0.36, "range": "0.14 eV, 46% of their mean size (0.11 eV without RPBE)", "signs": "agree"}, "clean": {"rev-vdW-DF2": 0.49, "r²SCAN+rVV10": 0.5, "optB88-vdW": 0.52, "RPBE": 0.69}}, "rise_of_the_top_from_the_clean_face_eV": {"r²SCAN+rVV10": -1.49, "optB88-vdW": -1.28, "RPBE": -1.27, "signs": "agree"}, "rates": {"about": "By transition-state theory, at kT/h over the highest in free energy of the top and the two sides, with no tunnelling, diffusion or count of equivalent paths. Where two fragments meet, a constant is per site, and is to be multiplied by both coverages. The adsorbate's atoms vibrate harmonically on a rigid slab, with imaginary modes and those under 50 cm⁻¹ raised to that, which understates the entropy of what is loosely bound. They leave out the layer's own vibrations and the entropy of its arrangements.", "°C": [200, 300, 400], "forward": {"rev-vdW-DF2_zero_point_change_to_the_top_eV": -0.14, "rev-vdW-DF2_prefactor_over_the_top_at_300_°C_per_s": "5.9e+12", "log10_rate_constant_per_s": {"rev-vdW-DF2": [7.5, 8.5, 9.2], "r²SCAN+rVV10": [6.9, 8.0, 8.7], "optB88-vdW": [7.4, 8.4, 9.1], "RPBE": [6.6, 7.7, 8.5], "range": [0.9, 0.8, 0.7], "range_without_RPBE": [0.6, 0.5, 0.5]}}, "backward": {"rev-vdW-DF2_zero_point_change_to_the_top_eV": -0.01, "rev-vdW-DF2_prefactor_over_the_top_at_300_°C_per_s": "8.8e+12", "log10_rate_constant_per_s": {"rev-vdW-DF2": [4.0, 5.6, 6.7], "r²SCAN+rVV10": [2.4, 4.2, 5.6], "optB88-vdW": [2.7, 4.6, 5.8], "RPBE": [1.7, 3.7, 5.1], "range": [2.3, 1.9, 1.6], "range_without_RPBE": [1.6, 1.4, 1.1]}}}, "in_rev-vdW-DF2": {"apart": {"CH2C*": "C to 2 Al and 1 Ti; C to 1 Al and 1 Ti", "CHC*": "C to 3 Al and 1 Ti; C to 2 Al", "H*": "H to 2 Al"}, "along_the_path": {"before": {"eV_against_the_top_on_the_structures_mesh": -0.62, "parting_C2–H3_Å": 1.1, "bonded": "C to 2 Al and 1 Ti; C to 1 Al and 1 Ti"}, "top": {"eV_against_the_top_on_the_structures_mesh": 0.0, "parting_C2–H3_Å": 1.5, "bonded": "C to 2 Al and 1 Ti; C to 1 Al and 1 Ti; H to 1 Al and 1 Ti"}, "after": {"eV_against_the_top_on_the_structures_mesh": -0.06, "parting_C2–H3_Å": 2.04, "bonded": "C to 2 Al and 1 Ti; C to 1 Al and 1 Ti; H to 1 Al and 1 Ti"}}, "at_the_top": {"bonds_to_the_slab_Å": {"C1–Al(s)": [1.99, 2.04], "C1–Ti(s)": [2.19], "C2–Al(s)": [2.04], "C2–Ti(s)": [2.44], "H3–Al(s)": [1.86], "H3–Ti(s)": [1.91]}, "own_bonds_Å": {"C1–C2": 1.43, "C2–H4": 1.1}, "bader_charge_e": "not given, as its basins were doubtful", "work_function_eV": {"the_layer_alone": 4.12, "with_it": 3.9}, "wavenumbers_cm-1": "513i 317 414 419 503 542 626 1035 1117 1215 1327 2926", "to_the_nearest_spectators_Å": ["H3–C(l) 2.88", "C1–C(l) 2.99", "C1–C(l) 3.10"], "structure_Å": "C1 0.00 0.00 -0.07; C2 0.64 -1.07 0.62; H3 1.94 -1.39 -0.05; H4 1.23 -0.83 1.53; Ti(s) 1.28 -0.68 -1.70; Al(s) -1.37 0.02 -1.51; Al(s) 0.86 1.80 -0.50; Al(s) 0.44 -3.04 0.15; Al(s) 3.05 -2.67 -0.80; C(l) 1.97 -4.25 -0.29; C(l) 2.45 0.92 -1.52; C(l) -0.50 2.63 -1.63"}}, "doubts": ["Some of these results are doubtful; see the notes after them."], "notes_on_the_results": {"doubts": ["CH2C*, with the layer, moves an atom of the slab by about 1.54 Å, so it doesn't simply lie on the face as that was cut.", "CHC*, with the layer, moves an atom of the slab by about 1.84 Å, so it doesn't simply lie on the face as that was cut.", "H*, with the layer, moves an atom of the slab by about 1.61 Å, so it doesn't simply lie on the face as that was cut.", "The top, with the layer, moves an atom of the slab by about 1.56 Å, so it doesn't simply lie on the face as that was cut.", "The top is taken against the reactant's rearranged layer too."]}, "run_times": ["a search for a fragment's layers with the learned potential PET-MAD (108 atoms): 3,898 s on 16 vCPUs (AMD EPYC).", "anneals by molecular dynamics, and relaxations with a learned potential, and not DFT (99 atoms): 114 s on one shared H100.", "relaxations with a learned potential, and not DFT (99 atoms): 2 s on one shared H100.", "rev-vdW-DF2 relaxation of a slab in our DFT code, 5 runs (99 atoms): 74 to 125 s each on 16 vCPUs (AMD EPYC).", "rev-vdW-DF2 single point on a slab in our DFT code, with a search for lower electronic states, 6 runs (99 to 103 atoms): 22 to 460 s each on 16 vCPUs (AMD EPYC, Intel Xeon).", "a search for a fragment's poses with the learned potential PET-MAD (88 atoms): 174 s on 16 vCPUs (Intel Xeon).", "a search for a step's saddles with the learned potential PET-MAD, 2 runs (88 to 103 atoms): 851 to 1,524 s each on 16 vCPUs (AMD EPYC).", "a search for a fragment's poses among spectators with the learned potential PET-MAD (103 atoms): 1,392 s on 16 vCPUs (Intel Xeon).", "rev-vdW-DF2 search for a saddle and its ends in our DFT code, with the learned potential PET-MAD choosing the steps (103 atoms): 665 s on 16 vCPUs (AMD EPYC).", "r²SCAN+rVV10 single point on a slab in our DFT code, with a search for lower electronic states, 3 runs (99 to 103 atoms): 163 to 598 s each on 16 vCPUs (Intel Xeon).", "optB88-vdW single point on a slab in our DFT code, with a search for lower electronic states, 3 runs (99 to 103 atoms): 33 to 67 s each on 16 vCPUs (AMD EPYC, Intel Xeon).", "RPBE single point on a slab in our DFT code, with a search for lower electronic states, 3 runs (99 to 103 atoms): 42 to 88 s each on 16 vCPUs (AMD EPYC, Intel Xeon).", "rev-vdW-DF2 force constants of an adsorbate by finite differences in our DFT code (103 atoms): 292 s on 16 vCPUs (AMD EPYC)."]}